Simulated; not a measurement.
{"step": "H in the O vacancy → the vacancy + H on a nearby anion, in a cell of charge +1", "site": "a vacancy of O", "place": "0.7 Å into the amorphous Al₂O₃ from interface 1, orthorhombic Hf₀.₅Zr₀.₅O₂(100) under amorphous Al₂O₃", "stack": "orthorhombic Hf₀.₅Zr₀.₅O₂(100) on amorphous Al₂O₃", "series": ["the reactions of one O vacancy (at O253, a vacancy of O) in a stack of orthorhombic Hf₀.₅Zr₀.₅O₂(100) on amorphous Al₂O₃, by the reagent", "the step H in the O vacancy → the vacancy + H on a nearby anion, in a cell of charge +1, at the O vacancy of amorphous Al₂O₃ in a stack of orthorhombic Hf₀.₅Zr₀.₅O₂(100) on amorphous Al₂O₃, by its depth at interface 1, orthorhombic Hf₀.₅Zr₀.₅O₂(100) under amorphous Al₂O₃", "H in the O vacancy → the vacancy + H on a nearby anion, in a cell of charge +1, at the vacancy that O253 leaves in a stack of orthorhombic HfO₂(100) on amorphous Al₂O₃, and in stacks of the same bonding, by the share of Zr among Hf and Zr"], "model": "The clean cell has 285 atoms and is 11.3 × 11.3 Å in the plane. It repeats 13 Å of orthorhombic Hf₀.₅Zr₀.₅O₂ and 11 Å of amorphous Al₂O₃, with no vacuum. The periodic stack has 13 Å of orthorhombic Hf₀.₅Zr₀.₅O₂(100), at its own lattice, and 11 Å of amorphous Al₂O₃, with two abrupt interfaces and no hydrogen. The crystal's longest axis is normal to the interfaces, so it is polarised along them, and not across them. The glass was melted and quenched between the crystal's faces, with springs to keep the crystal whole, on the learned potential NEP89, and then annealed on the learned potential PET-MAD, while a restraint kept the layers from polarising along the normal. This one was chosen from 8 that r²SCAN relaxed, by their energies, gaps, built-in fields and odd coordinations. It was made with Hf, of which Zr then replaced half, in an ordered pattern. r²SCAN aged it by keeping whichever of 322 local disturbances lowered it, and relaxed its atoms and its period. The disorder of so small a cell leaves a built-in field of about 0.3 V/nm in the orthorhombic Hf₀.₅Zr₀.₅O₂, in r²SCAN. It is one model of many possible local structures.", "method": "Plane-wave PAW DFT in our DFT code, with waves that fade out about a cutoff of 510 eV and end at 561, the one k-point (¼, ¼, ¼) and 0.01 eV of Gaussian smearing. A model of springs sketched routes for this step, with its possible partners and the sides from which they meet. A learned potential followed those, and proposed 4 routes. The meta-GGA r²SCAN took a single point at each one's top, and relaxed the ends of the lowest 2, with all atoms free in a fixed lattice. It ran a climbing-image nudged elastic band of five inner images on 1 of them. The screened hybrid HSE06 then relaxed that route's ends and band again. The values in the double range-separated hybrid HISS are single points on HSE06's structures. A charge's periodic images are removed by this study's own solution of Komsa and Pasquarello's model for layered dielectrics. A band edge is the bulk's in the same functional, lined up by the potential in its layer. Every functional's start, top and end were solved with a search for lower electronic states. This is one step at one site of one model, and another mechanism can be lower. The energies have no vibrations, tunnelling or temperature.", "known_errors": "Against 10 measured activation energies of H₂'s reaction with dangling bonds and of the H's loss, with zero-point terms, HSE06 was 0.35 eV off on average (16% of their size). That missed our marks, but beat predicting no change between like cases. The others' mean misses were: HISS 0.36 eV (17%), r²SCAN 0.39 eV (18%). At the Si and Ge of a channel, its barriers counted from H₂ in the gas were on average 0.33 eV too low (21%), and its energies to free an H atom 0.48 eV too high (18%). Some of the measured barriers count from H₂ dissolved in the oxide, which could move that first error by 0.1 eV (6%) either way. Those are all in Si, SiGe, SiC or SiO₂, and no other material's, passivant's or step's energy was checked. In 162 cases drawn at random, a wider search from another seed found a top over 0.1 eV lower in r²SCAN for 11, by up to 1.05 eV (65% of its barrier). In 124 cases, VASP's r²SCAN barrier on the same structures differed by 0.01 eV on average (0.9%).", "conventions": "The reaction energy is the end's less the start's. Each is this route's own local minimum, with the reactants or the products side by side, and their lowest form can lie well under it. Atoms keep their numbers in the clean stack, but for added ones and the site's own H, which follow those, and z runs across the layers. Each near atom is given in one periodic image, so a bond may cross the cell's edge. An IAO charge is an atom's charge in our DFT code's intrinsic atomic orbitals. This thin cell's gap is wider than the bulk's, so it can hold a carrier on atoms that it would leave in a thick layer.", "bonds_in_HSE06": {"broken": ["Hf47–H286", "Al180–H286"], "formed": ["O137–H286"]}, "barrier_eV": {"HSE06": 3.52, "HISS": 3.79, "r²SCAN": 3.63}, "reverse_barrier_eV": {"HSE06": 0.37, "HISS": 0.42, "r²SCAN": 0.35}, "reaction_energy_eV": {"HSE06": 3.15, "HISS": 3.37, "r²SCAN": 3.28}, "agreement_of_the_functionals": {"spread_of_the_barrier": "0.27 eV, or 8% of HSE06's barrier", "all_give_the_reaction_energy_one_sign": true}, "paths": {"HSE06": {"distance_along_it_angstrom": [0.0, 1.01, 1.93, 2.87, 3.79, 4.66, 5.49], "uncorrected_energy_eV": [0.0, 0.53, 2.94, 3.31, 3.52, 3.4, 3.15], "lengths_angstrom": {"Hf47–H286": [2.02, 1.94, 1.96, 2.32, 2.11, 2.22, 2.36], "O137–H286": [2.38, 2.3, 2.23, 2.03, 1.18, 0.98, 1.01], "Al180–H286": [1.72, 1.67, 1.89, 2.36, 2.31, 2.57, 3.04]}}, "r²SCAN": {"distance_along_it_angstrom": [0.0, 0.99, 2.0, 2.83, 3.84, 4.74, 5.52], "uncorrected_energy_eV": [0.0, 0.51, 3.13, 3.43, 3.62, 3.5, 3.28], "lengths_angstrom": {"Hf47–H286": [2.02, 1.94, 1.98, 2.33, 2.12, 2.24, 2.37], "O137–H286": [2.38, 2.3, 2.24, 2.11, 1.18, 0.99, 1.01], "Al180–H286": [1.71, 1.67, 1.93, 2.35, 2.32, 2.61, 3.03]}}}, "hydrogen's_vibrations_in_r²SCAN": {"moving_atoms_with_all_others_held": ["H286"], "harmonic_modes_per_cm": {"start": [771, 1299, 1629], "top": ["393i", 1214, 1693], "end": [826, 1379, 2666]}, "zero_point_energy_to_add_eV": {"barrier": {"H": -0.049, "D": -0.035}, "reverse_barrier": {"H": -0.122, "D": -0.086}, "reaction_energy": {"H": 0.073, "D": 0.051}}}, "rates": {"about": "Estimates as (kT/h) exp(−barrier/kT), with any zero-point term above, and with no entropy or tunnelling. They are for atoms that already lie as at that end, so the supply of a reactant isn't in them. A barrier under 0.15 eV has none, nor has a path with no top between its ends, or an end that is held or that lies over a dip. The isotope ratio is from the harmonic partition functions of the modes above. An error of 0.1 eV is a factor of 18 at 125 °C, and of 6 at 400 °C.", "forward at 125 °C": {"log10_per_second": {"HSE06": -31.0, "HISS": -34.4, "r²SCAN": -32.4}, "spread_in_decades": 3.4, "rate_over_that_with_D_for_every_moving_H": 1.7}, "forward at 400 °C": {"log10_per_second": {"HSE06": -12.8, "HISS": -14.9, "r²SCAN": -13.7}, "spread_in_decades": 2.1, "rate_over_that_with_D_for_every_moving_H": 1.5}, "reverse at 125 °C": {"log10_per_second": {"HSE06": 9.8, "HISS": 9.1, "r²SCAN": 10.0}, "spread_in_decades": 0.9, "rate_over_that_with_D_for_every_moving_H": 3.0}, "reverse at 400 °C": {"log10_per_second": {"HSE06": 11.3, "HISS": 10.9, "r²SCAN": 11.4}, "spread_in_decades": 0.5, "rate_over_that_with_D_for_every_moving_H": 2.0}}, "electrons_in_HSE06": {"gap of orthorhombic Hf₀.₅Zr₀.₅O₂, eV": 5.57, "start": {"iao_charges": {"H286": -0.26, "Al200": 1.26, "Al180": 1.1, "Hf47": 1.52, "O137": -0.78}}, "top": {"iao_charges": {"H286": 0.35, "Al200": 1.21, "Al180": 0.82, "Hf47": 1.34, "O137": -0.77}, "localised orbitals over the valence edge of orthorhombic Hf₀.₅Zr₀.₅O₂": [{"eV": 3.6, "spin": "both", "filling": 1.0, "largest_shares": {"Al180": 0.27, "Hf47": 0.22, "Al192": 0.06, "O137": 0.06}}]}, "end": {"iao_charges": {"H286": 0.35, "Al200": 1.24, "Al180": 0.74, "Hf47": 1.35, "O137": -0.75}, "localised orbitals over the valence edge of orthorhombic Hf₀.₅Zr₀.₅O₂": [{"eV": 3.29, "spin": "both", "filling": 1.0, "largest_shares": {"Al180": 0.34, "Hf47": 0.23}}]}}, "ends_in_HSE06": {"start": [{"atom": "H286", "bonds_angstrom": {"Al180": 1.716, "Hf47": 2.022}, "bond_angles_degrees": [105.1]}, {"atom": "Al200", "bonds_angstrom": {"O227": 1.826, "O283": 1.842, "O254": 1.871, "O261": 1.895, "O217": 1.918}}, {"atom": "Al180", "bonds_angstrom": {"H286": 1.716, "O211": 1.781, "O137": 1.822, "O265": 1.847, "O237": 1.944, "O149": 2.169}}, {"atom": "Hf47", "bonds_angstrom": {"H286": 2.022, "O130": 2.043, "O120": 2.068, "O137": 2.084, "O274": 2.087, "O261": 2.225, "O110": 2.227}}, {"atom": "O137", "bonds_angstrom": {"Al180": 1.822, "Zr43": 2.022, "Hf47": 2.084}, "bond_angles_degrees": [99.0, 106.4, 149.9]}], "end": [{"atom": "H286", "bonds_angstrom": {"O137": 1.01}}, {"atom": "Al200", "bonds_angstrom": {"O227": 1.825, "O283": 1.837, "O261": 1.886, "O254": 1.887, "O217": 1.926}}, {"atom": "Al180", "bonds_angstrom": {"O211": 1.791, "O237": 1.918, "O265": 1.93, "O137": 2.19}, "bond_angles_degrees": [79.4, 80.0, 91.4, 93.3, 99.6, 167.4]}, {"atom": "Hf47", "bonds_angstrom": {"O274": 2.062, "O130": 2.075, "O261": 2.145, "O120": 2.163, "O137": 2.23, "O110": 2.261}}, {"atom": "O137", "bonds_angstrom": {"H286": 1.01, "Zr43": 2.11, "Al180": 2.19, "Hf47": 2.23}, "bond_angles_degrees": [78.4, 79.6, 84.8, 99.2, 141.0, 151.4]}]}, "near_atoms_in_HSE06_angstrom": {"start": {"H286": [1.22, 0.26, 2.14], "O137": [-0.15, -1.04, 0.69], "O130": [0.76, 1.06, -0.59], "Hf47": [1.81, -0.43, 0.33], "Al180": [-0.44, -0.13, 2.25], "O99": [-0.67, -1.31, -1.8], "Hf38": [-0.66, 0.73, -2.23], "Zr43": [-1.96, -1.58, -0.01], "O149": [-0.78, 1.9, 1.57], "O115": [-2.52, 0.22, -0.96], "O265": [-2.24, -0.15, 1.8], "O120": [2.03, -1.94, -1.07], "O110": [3.27, 0.27, -1.2], "O274": [2.27, -2.1, 1.49], "O237": [-0.11, -1.82, 3.15], "Zr32": [0.58, -2.68, -2.62], "O227": [2.45, 2.93, 1.02], "O211": [-0.66, 0.64, 3.84], "O261": [3.5, 0.32, 1.58], "O128": [-1.68, -3.62, -0.39], "Al192": [1.64, -2.18, 3.14], "Al161": [-1.75, 2.07, 3.36], "Al200": [3.25, 2.02, 2.38], "Al155": [-1.57, -2.72, 3.58], "O283": [1.95, 2.62, 3.54], "O228": [2.83, -1.22, 4.1], "Al172": [4.11, -0.49, 3.15]}, "top, those over 0.1 Å from the start": {"H286": [0.0, 0.0, 0.0], "O130": [0.62, 0.89, -0.54], "Hf47": [2.01, -0.46, 0.49], "Al180": [-0.26, -0.15, 2.29], "O149": [-0.82, 1.99, 1.53], "O261": [3.62, 0.28, 1.63], "Al192": [1.66, -2.06, 3.16], "O228": [2.93, -1.25, 4.16], "Al172": [4.19, -0.47, 3.23]}, "end, those over 0.1 Å from the start": {"H286": [-0.04, -1.43, -0.48], "O137": [-0.08, -1.46, 0.53], "O130": [0.66, 0.96, -0.54], "Hf47": [1.88, -0.41, 0.44], "Al180": [-0.26, -0.14, 2.27], "Zr43": [-2.13, -1.62, 0.02], "O149": [-0.84, 2.05, 1.55], "O265": [-2.11, -0.22, 1.71]}}, "other_routes_in_r²SCAN": ["Its end relaxed to the start's bonds, or most of the way."], "run_times": ["r²SCAN relaxation in our DFT code (285 atoms): 179 s on 16 vCPUs (AMD EPYC).", "r²SCAN single point with a search for lower states in our DFT code, 4 runs (285 atoms): 318 to 498 s each on 16 vCPUs (AMD EPYC).", "sketches of the reaction's routes from a model of springs: 4 s on 2 vCPUs (AMD EPYC).", "searches for saddles and their ends with a learned potential, and not DFT (285 atoms): 60 s on one shared H100.", "r²SCAN single point in our DFT code, 4 runs (285 atoms): 54 to 57 s each on 16 vCPUs (AMD EPYC).", "r²SCAN relaxation of a reaction's end in our DFT code, 4 runs (285 atoms): 111 to 340 s each on 16 vCPUs (AMD EPYC, Intel Xeon).", "r²SCAN elastic band in our DFT code (285 atoms): 1,360 s on 16 vCPUs (AMD EPYC).", "HSE06 relaxation in our DFT code (285 atoms): 685 s on 16 vCPUs (AMD EPYC).", "HSE06 single point with a search for lower states in our DFT code, 4 runs (285 atoms): 49 to 52 s each on one H200.", "HSE06 relaxation of a reaction's end in our DFT code, 2 runs (285 atoms): 15 to 18 s each on one H200.", "HSE06 elastic band in our DFT code (285 atoms): 121 s on one H200.", "HISS single point with a search for lower states in our DFT code, 4 runs (285 atoms): 70 to 91 s each on one H200.", "r²SCAN displacements of hydrogen in our DFT code, 3 runs (285 atoms): 186 to 216 s each on 16 vCPUs (AMD EPYC)."]}